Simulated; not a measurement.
{"kind": "the pinning of a ferroelectric domain wall by a point defect", "material": "HfO₂", "phase": "the polar orthorhombic phase (Pca2₁), with its long axis a, its polar and spacer layers of oxygen stacked along b, and its polar axis c. Its non-polar parent is taken as the cubic fluorite", "condition": "on its own relaxed lattice", "wall": "180° wall on (010), with the tetragonal pattern reversed and the polar layers in register, which is locally Pbca", "domains": "B is A under the operation (a,b,−c) about a cation's site of the cubic fluorite. The tetragonal pattern is the oxygen columns' alternating shift along a.", "route": "As the wall moves, the threefold oxygens pass through the cations' plane, into the next tetrahedron along c. A layer that is half switched shears towards the monoclinic phase, and isn't counted as a form of this wall.", "defect": "a proton bound to O, with a charge of +1", "site": "at (0.25, 0.25, 0.25) of the non-polar parent's cell. The oxygen's site has 4 cation neighbours in A and 4 in B", "method": "Plane-wave PAW DFT at 0 K, with no applied field and no zero-point energy, in our DFT code, whose builds are named with the runs below. The main method is r²SCAN+rVV10, on whose forces the structures were relaxed. The periodic cell has 168 sites and two walls, and is 35 Å long. Its vectors are held at the clean cell's, midway through a step. The defect repeats every 7.3 Å along the wall, one to 53 Å², and every energy is for that area. A uniform background balances its charge, with no correction. Its images make a charged sheet, whose field can attract a wall that is more polarisable than a domain. One wall was put at 4 places, 5.0 Å apart. At each, the defect began on its own site, wherever the switching had carried that, and its diffusion wasn't searched. Deep in a domain the defect lies 10.0 Å or more from either wall. Each time DFT relaxed it, the learned potential PET-MAD then relaxed 11 shaken copies, and DFT tried the lowest other forms that it found, and those from the wall's other places, if any. PET-MAD also relaxed up to 16 starts each time with one nearby oxygen moved by about 1 Å. DFT tried up to three low forms from those, and any like forms from the other places, short of a hop, which lowered none of the structures. A wall's stated distance leaves out any slide or lean of under a fifth of a step. At its lowest place, the host's moves and any empty site count from a clean cell whose wall lies only about there, which can shift them by 0.1 Å or more. A climbing elastic band joins each place to the next. It began on the clean wall's path, and on another too where PET-MAD found a lower one from other orders of the moving rows. The values in r²SCAN, PBEsol, LDA and HSE06 are single points on the main method's structures, stretched to each one's own lattice, which tend to agree better than separate relaxations would. Our DFT code's energies are on a shifted 2×2×1 k-mesh, at a cutoff of 540 eV (510 in HSE06). Its search for lower electronic states was on for each of those points, which were closed shells, without spin.", "numerical_checks": "For 55 cases in AlN, GaN and ZnO, a cell of 1.5 or 2 times the area, with longer columns, changed 54 bindings by 0.012 eV on average (7% of their mean size, and 0.15 eV at most, though some under 0.04 eV rose by half or more), and one by 0.22 eV, or 46% (GaN's N vacancy with a charge of +3, which took another form in the wider cell). But the barrier through the defect, less the clean wall's, fell in 46 of the 47 that have one, on average by about 100% of its mean size, and in nine enough to change its sign. For three defects in PbTiO₃, at 2.25 times the area, those two changes were 27% and 87%. For six at HfO₂'s Pbca wall, at twice the area, they were 7% and 104%, and for a charged vacancy the second changed sign. At another of HfO₂'s (010) walls three bindings fell by 8 to 38%, most for a charged vacancy that had held the wall partway through a step. So barriers, and such bindings, hold only for the cell that is named. Other walls of fluorites, and the niobates, hadn't been compared so. In 16 cases VASP's bindings on the same structures differed by 4% on average. Three times as many shaken copies changed none of 15 defects in AlN, HfO₂ and PbTiO₃ by over 1 meV, but shakes can miss a lower form altogether. Only fluorites can have had such starts, and the method says if they did. ", "lab_check": "No measured wall energy, barrier or binding energy was found for HfO₂ or ZrO₂, so these values are unchecked. Of the first twelve 180° walls calculated in Hf₀.₅Zr₀.₅O₂, the main method's lowest is the one that is locally Pbca, which is the one that has been imaged (PMC8814215). That is a weak test, since earlier calculations agree. A preprint's line scans find more La at two of HfO₂'s walls than in the domains (arXiv:2603.15041), and our mark, set beforehand, was that La paired with a vacancy binds by over 0.05 eV at more than half of the walls. It does so at four of the six that were calculated, one of them by only 0.07 eV, and the other two give no binding, since the vacancy hops. That too is weak, as it tests only a sign, and our rule for telling a hop was settled after those runs.", "doubts": ["Some of these results are doubtful; see the notes after them."], "frame": "The wall lies in the xy plane, with the domain A above it and B below, and a step moves it upwards, so that B grows. From the non-polar parent, A's cations are shifted against its anions towards +x, and B's towards −x, and at a 90° wall both towards +z as well. A row is a line of atoms along x.", "energy_deep_in_B_less_that_deep_in_A_eV": {"r²SCAN+rVV10": 0.0, "r²SCAN": 0.001, "PBEsol": 0.001, "LDA": 0.001, "HSE06": 0.002}, "clean_wall's_barrier_eV": {"r²SCAN+rVV10": 0.826, "r²SCAN": 0.856, "PBEsol": 0.806, "LDA": 0.84, "HSE06": 0.93}, "as_the_wall_passes": {"states": ["defect deep in A", "wall 5.0 Å below the proton's anion", "top of band 1", "wall 0.0 Å below the proton's anion", "top of band 2, after a hop", "wall 5.0 Å above the proton's anion, after a hop", "top of band 3, after a hop", "wall 10.0 Å above the proton's anion", "defect deep in B"], "energies_eV": {"r²SCAN+rVV10": [0.0, -0.011, 0.841, -0.241, 0.587, -0.989, 0.418, 0.401, 0.0], "r²SCAN": [0.0, -0.011, 0.884, -0.247, 0.558, -1.001, 0.334, 0.308, 0.001], "PBEsol": [0.0, -0.01, 0.806, -0.258, 0.516, -0.937, 0.309, 0.339, 0.001], "LDA": [0.0, -0.01, 0.806, -0.277, 0.523, -0.944, 0.366, 0.423, 0.001], "HSE06": [0.0, -0.009, 0.972, -0.231, 0.561, -1.007, 0.313, 0.274, 0.002]}}, "in_r²SCAN+rVV10": {"clean_wall_energy_mJ_per_m2": -39, "single_domain": {"lattice_Å": {"a": 5.231, "b": 5.018, "c": 5.043}, "change_of_polarisation_as_the_wall_passes_by_Berry_phases_µC_per_cm2": 136.1}, "deep_in_A": {"a proton bound to O": {"distances_to_the_nearest_counter_ions_Å": [1.02, 1.74], "Bader_charge": 0.6}, "furthest_move_of_a_host_atom": "O, by 0.55 Å"}, "deep_in_B": {"a proton bound to O": {"distances_to_the_nearest_counter_ions_Å": [1.02, 1.75], "Bader_charge": 0.6}, "furthest_move_of_a_host_atom": "O, by 0.55 Å"}, "at_the_lowest_of_the_wall's_places": {"note": "The defect has left its named site here."}}, "from_the_last_filled_level_to_the_first_empty_one_on_the_k-mesh_deep_in_A_deep_in_B_and_at_the_lowest_place_eV": {"about": "The charged sheet bends the bands across this cell, which can narrow these by 1 eV or more, and in a squat cell its images can widen them. So they're neither the crystal's gap nor a lone defect's level.", "r²SCAN+rVV10": [4.64, 4.64, 4.83], "HSE06": [5.72, 5.72, 5.93], "with_the_walls_and_no_defect": {"r²SCAN+rVV10": 5.1, "HSE06": 6.25}}, "structure_in_r²SCAN+rVV10": {"about": "The atoms within 3.9 Å of the defect at the lowest of the wall's places, in Å from it. It has hopped there, and a vacancy's centre is still its old site.", "atoms": ["H 0.000 0.000 0.000", "O -0.314 -0.733 -0.559", "O -0.967 1.053 1.315", "O -0.365 1.783 -1.318", "O 1.539 1.246 1.332", "Hf -2.347 -0.300 0.455", "Hf 0.334 0.098 -2.444", "O -1.002 -1.534 1.720", "O 2.128 0.568 -1.318", "O 1.523 -1.366 1.758", "Hf 0.305 -2.646 0.449", "Hf 0.278 2.671 0.400", "Hf 0.283 0.025 2.771", "Hf 2.819 -0.308 0.392", "O 2.134 -2.066 -0.572", "O -2.917 0.575 -1.280", "O -2.896 -2.036 -0.572", "O -0.398 -3.374 -1.288", "O -0.943 -1.475 -3.210", "O 1.587 -1.335 -3.268", "O 2.147 3.195 -0.572"]}, "notes_on_the_results": {"doubts": ["In 3 of the 9 states, which are marked below, the proton has left the named anion, or the proton is hopping between two oxygens. Their energies include that hop, so no binding, barrier or difference between the domains is given that would rest on them.", "Deep in B the search also found a form that is 0.99 eV lower in r²SCAN+rVV10. It isn't counted, since an atom had hopped or too much of the host had moved, so the form that is counted is only metastable.", "Band 2 has more humps than its images resolve, so a lower form or path may have been missed."]}, "run_times": ["r²SCAN+rVV10 relaxation of the unit cell in our DFT code, with starts or steps proposed by the learned potential PET-MAD, and its Berry phases (12 atoms): 73 s on 8 vCPUs (AMD EPYC).", "r²SCAN+rVV10 relaxations and elastic bands of a clean wall in our DFT code, with starts or steps proposed by the learned potential PET-MAD (84 atoms): 2,595 s on 8 vCPUs (AMD EPYC).", "r²SCAN+rVV10 single points in our DFT code, with a search for lower electronic states, 2 runs (84 to 168 atoms): 558 to 1,245 s each on 8 vCPUs (AMD EPYC).", "r²SCAN+rVV10 relaxations and elastic bands of the clean wall in the defect's cell, in our DFT code, with starts or steps proposed by the learned potential PET-MAD (168 atoms): 2,444 s on 16 vCPUs (AMD EPYC).", "r²SCAN+rVV10 relaxations of the defect with the wall at one place, in our DFT code, with starts or steps proposed by the learned potential PET-MAD, 6 runs (169 atoms): 520 to 1,112 s each on 8 vCPUs (AMD EPYC).", "r²SCAN+rVV10 relaxations in our DFT code, where the defect's forms at the wall's places differed, from each other's (169 atoms): 1,333 s on 16 vCPUs (AMD EPYC).", "a search by the learned potential PET-MAD for forms of the defect with one anion moved far, and r²SCAN+rVV10 relaxations in our DFT code of any low ones, 6 runs: 98 to 295 s each on 16 vCPUs (Intel Xeon, Intel Xeon 6975P-C).", "r²SCAN+rVV10 elastic bands of one step of the wall, in our DFT code, with starts or steps proposed by the learned potential PET-MAD, 3 runs (169 atoms): 1,358 to 4,564 s each on 16 vCPUs (AMD EPYC).", "r²SCAN relaxation of the unit cell in our DFT code, with starts or steps proposed by the learned potential PET-MAD, and its Berry phases (12 atoms): 61 s on 8 vCPUs (AMD EPYC).", "r²SCAN single points in our DFT code, with a search for lower electronic states (168 atoms): 1,211 s on 8 vCPUs (AMD EPYC).", "PBEsol relaxation of the unit cell in our DFT code, with starts or steps proposed by the learned potential PET-MAD, and its Berry phases (12 atoms): 63 s on 8 vCPUs (AMD EPYC).", "PBEsol single points in our DFT code, with a search for lower electronic states (168 atoms): 417 s on 8 vCPUs (AMD EPYC).", "LDA relaxation of the unit cell in our DFT code, with starts or steps proposed by the learned potential PET-MAD, and its Berry phases (12 atoms): 55 s on 8 vCPUs (AMD EPYC).", "LDA single points in our DFT code, with a search for lower electronic states (168 atoms): 275 s on 8 vCPUs (AMD EPYC).", "HSE06 relaxation of the unit cell in our DFT code, with starts or steps proposed by the learned potential PET-MAD (12 atoms): 63 s on 8 vCPUs (AMD EPYC).", "HSE06 single points in our DFT code, with a search for lower electronic states, 2 runs (168 to 169 atoms): 107 to 188 s each on one H200.", "r²SCAN+rVV10 single points in our DFT code, with a search for lower electronic states (169 atoms): 1,808 s on 16 vCPUs (Intel Xeon).", "r²SCAN single points in our DFT code, with a search for lower electronic states (169 atoms): 1,278 s on 16 vCPUs (AMD EPYC).", "PBEsol single points in our DFT code, with a search for lower electronic states (169 atoms): 395 s on 16 vCPUs (AMD EPYC).", "LDA single points in our DFT code, with a search for lower electronic states (169 atoms): 400 s on 16 vCPUs (AMD EPYC)."]}